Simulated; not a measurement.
{"formula": "Pd7ZnP2Te2", "space_group": "I4/mmm", "property": "Bader charges", "method": {"name": "r²SCAN, with Bader's analysis of the density", "program": "our DFT code", "known_error": "In our tests on over 100 crystals, our DFT code's and VASP's mean charges of an element differed by 0.01 e in the median, and by about 0.3 e at most, in perchlorates, where our DFT code's match a calculation with all the electrons."}, "notes": ["Sites are numbered by element in the order of the structure's list, and are given only where an element's atoms differ by 0.05 e or more.", "A Bader charge is not an oxidation state: in a salt it's usually smaller, and in an alloy it also counts how the atoms share the space.", "Our own script averages the atoms' charges, and gives any maximum of the density on a bond between two like atoms of a non-metal or metalloid to those atoms.", "Electrons between the atoms, as in an electride, count as an atom's unless the density has a maximum there.", "The values leave out spin–orbit coupling."], "structure": {"cell": {"a": 3.917, "c": 28.248}, "sites": [["Pd", "2a", 0, 0, 0], ["Pd", "4e", 0, 0, 0.1967], ["Pd", "8g", 0, 0.5, 0.0703], ["Zn", "2b", 0, 0, 0.5], ["P", "4e", 0, 0, 0.1149], ["Te", "4e", 0, 0, 0.2933]], "relaxed_in": "r²SCAN", "starting_structure": "a calculated one from the Alexandria database"}, "values": {"mean_charges_e": {"Pd": -0.14, "Zn": 0.54, "P": 0.1, "Te": 0.12}, "charges_of_unlike_sites_e": {"Pd1": -0.29, "Pd2": -0.1, "Pd3": -0.12}, "mean_basin_volumes_Å3": {"Pd": 17.2, "Zn": 11.7, "P": 16.3, "Te": 26.1}}, "ground_state": {"method": "r²SCAN", "program": "our DFT code", "energy_above_hull_meV_per_atom": 79, "magnetic_order": "none"}, "run_times": {"this_property": ["Our DFT code, r²SCAN single point with Bader charges (12 atoms, 400 k-points): 63 s on 4 vCPUs (Intel Xeon)."]}}